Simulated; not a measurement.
{"formula": "Sr2GeS8O28", "space_group": "P2_1/c", "property": "large polarons", "method": {"name": "r²SCAN, by Fröhlich's model and Feynman's solution of it, from the band masses, the Born charges and the vibrations at Γ", "program": "dft", "known_error": "In our tests on six simple semiconductors and halides, the electrons' coupling lay within 20% of the value that follows from measurements in five (listed by Devreese, arXiv:cond-mat/0004497) and was half of it in CuCl (whose measured phonon we took from memory), and holes, edges of d or f bands and compounds of Pb, Bi or Po weren't tested."}, "notes": ["Masses are in electron masses, at the polar phonons' energy from each band edge, and α is the Fröhlich coupling. The model leaves out short-range forces, which can trap a carrier whatever its α.", "The remaining notes are on the crystal's structure and ground state.", "The gap in r²SCAN is typically 20 to 30% too narrow, by our tests."], "values": {"electron_frohlich_coupling": 8.39, "electron_polaron_binding_meV": null, "electron_polaron_mass_m_e": null, "hole_frohlich_coupling": null, "hole_polaron_binding_meV": null, "hole_polaron_mass_m_e": null, "mean_longitudinal_polar_phonon_meV": 49}, "structure": {"cell": {"a": 7.005, "b": 13.101, "c": 13.39, "beta": 114.04}, "sites": [["Sr", "4e", 0.3555, 0.1359, 0.6589], ["Ge", "2a", 0, 0, 0], ["S", "4e", 0.1246, 0.7201, 0.5883], ["S", "4e", 0.1853, 0.5284, 0.895], ["S", "4e", 0.2654, 0.0833, 0.2291], ["S", "4e", 0.2801, 0.1505, 0.9397], ["O", "4e", 0.0354, 0.6972, 0.0147], ["O", "4e", 0.0368, 0.0431, 0.6578], ["O", "4e", 0.0439, 0.1865, 0.8614], ["O", "4e", 0.081, 0.0223, 0.1492], ["O", "4e", 0.1419, 0.6258, 0.5276], ["O", "4e", 0.2188, 0.0826, 0.3336], ["O", "4e", 0.2489, 0.1885, 0.1977], ["O", "4e", 0.2457, 0.0604, 0.0013], ["O", "4e", 0.2661, 0.0063, 0.5062], ["O", "4e", 0.3079, 0.6037, 0.8695], ["O", "4e", 0.311, 0.7364, 0.6838], ["O", "4e", 0.3631, 0.1196, 0.8637], ["O", "4e", 0.3821, 0.2313, 0.0139], ["O", "4e", 0.4583, 0.0323, 0.2492]], "relaxed_in": "r²SCAN", "starting_structure": "a calculated one from the Materials Project"}, "ground_state": {"method": "r²SCAN", "program": "dft", "energy_above_hull_meV_per_atom": 0, "magnetic_order": "none"}, "notes_on_the_results": {"notes": ["ε∞ is 2.34 and ε₀ is 5.16, and 1/ε∞ − 1/ε₀, as a mean over directions, is 0.233. The longitudinal polar modes that screen most lie between 18 and 166 meV. One mean stands for them only roughly.", "Electrons, at Γ: the conductivity mass is 3.7, and α uses ⟨√m⟩² = 3.9. Summed over the polar modes, α is 8.39, and with a mean phonon of 49 meV the length √(ħ/2mω) is 4.5 Å. The polaron is bound by 506 meV, and its mass is 210. The polaron's binding and mass count as no value, since so strongly coupled a carrier may well trap itself and hop, which a large polaron's model doesn't describe.", "Holes, at Γ: their bands are flat in some direction, so they have no mass, and the model doesn't apply."]}, "run_times": {"this_property": ["r²SCAN DFPT Γ-point phonons, permittivity and Born charges with their ground state (78 atoms, 12 k-points, further k-points of its own for the field's response): 10 min on 16 vCPUs (Intel Xeon).", "r²SCAN single point with band energies (78 atoms, 12 k-points, bands at 105 k-points): 2.9 min on 16 vCPUs (Intel Xeon).", "Together these used 3.5 vCPU-hours."]}}